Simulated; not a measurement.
{"material": "amorphous SiO₂/largely crystalline HfO₂ with an oxide layer of 50% Ga and 50% Zr", "family": "dipole layers between amorphous silica and largely crystalline hafnia", "design": {"dopant": "Zr", "codopant": "Ga", "share": 50}, "added_cations_1e14_per_cm2": {"Ga": 3.63, "Zr": 3.63}, "method": "Learned potentials made this structure. NEP89 quenched the two films, and PET-MAD relaxed them, and then, with every mass set to 25 u, melted the middle of the stack at 5000 K, held it at 3200 K for 4.5 ps, cooled it to 1400 K in 9 ps and then to 100 K, and relaxed it. r²SCAN at 500 eV (PAW, Γ point, dipole correction) then relaxed it for up to 12 steps, towards 0.12 eV/Å. Atoms tagged 0 stayed where the potentials put them, and those tagged 2 moved as one body. The undoped stacks' and crystalline oxides' values were calculated beforehand in the DFT code, with the same PAW files. A threshold shift is the vacuum step of a blank, which is the same stack with a layer of HfO₂, less this stack's.", "check_against_measurements": "This method missed its check: for six elements, differences between mean shifts were 0.32 V off, where 0.25 was allowed and predicting no change gives 0.44. That supports a large change's direction, and not its size. The other quantities are unchecked. No measured shift was compared for Ga. No measured shift was compared for Zr.", "limits": "There is no silicon channel, gate metal or fixed charge, and the layer was put at the interface by hand. The potentials have no explicit long-range electrostatics. PET-MAD's energies favour large dipoles more than r²SCAN's do, so it probably exaggerates differences between layers. The slab's free faces can set its gap. The melt's height is fixed by an assumed volume for each oxide, which the added thickness mostly repeats.", "note": "This is one small glass. Its step scatters from glass to glass by 0.6 to 1.2 V, depending on the layer, so only the mean of many is a prediction. A state's shares are as the DFT code divides it among the atoms, and another division would give other shares.", "zero_of_the_shifts": "The blank only adds HfO₂ to HfO₂, which should shift nothing, yet its vacuum step lies 0.26 ± 0.05 V from that of the stack with no layer, for an unknown cause. So the zero of these shifts is unsure by about that much, and those from the blank were mostly more negative than the measured ones.", "threshold_shift_of_all_cells_V": {"mean": 0.006, "standard_error": 0.062, "cells": 125, "mean_from_the_stack_with_no_layer": 0.278}, "r2SCAN": {"vacuum_step_hafnia_less_silica_eV": -1.061, "slab_gap_eV": 3.944, "highest_filled_state_shares": {"Si": 0.0, "O": 0.95, "Hf": 0.04, "Zr": 0.0, "Ga": 0.0}, "lowest_empty_state_shares": {"Si": 0.01, "O": 0.31, "Hf": 0.03, "Zr": 0.63, "Ga": 0.02}, "threshold_shift_V": -0.96, "largest_force_left_eV_per_angstrom": 0.076, "dopants": {"Ga": {"effective_coordination_number": 4.31, "oxygen_bond_angstrom": 1.893, "share_of_its_oxygens_on_Si": 0.31, "share_of_its_oxygens_on_Hf": 0.5}, "Zr": {"effective_coordination_number": 5.19, "oxygen_bond_angstrom": 2.106, "share_of_its_oxygens_on_Si": 0.32, "share_of_its_oxygens_on_Hf": 0.53}}, "Si_O_Si_bridges": 43, "oxygens_on_one_Si": 10, "O_O_bonds": 0}, "structure_from_the_learned_potentials": {"cell_angstrom": [10.5, 10.5, 28.0], "elements": "Si O O Si O O Si O O O O O O O O O O O Si Si O Si O O O O Si Si O O Si O O Si Si O Si O Si Si O O O O Si Si O O O O O O O Si Si O O O Si Si Si O O Si O O O Si O O O Si O Hf Hf O Hf O O O Hf O O Hf O O O O O O Hf Hf Hf O O O O Hf O Hf Hf O O Hf Hf O O Hf O Hf Hf O Hf O Hf O Hf O O O O O Hf O O Hf O O O Hf O O O O O O O O O O O Hf O Hf O O O O O O Zr Ga O O O O Zr O Zr Ga Ga Zr O O Ga O", "tags": "1101100101110010011011110110010001000101000001111001001000110110100010101112221221122122211212112222111212211222211211112211221211212112212211121111111111111111111111", "positions_angstrom": [[3.803, 9.834, 11.263], [1.446, 3.7, 12.94], [6.627, 9.704, 5.194], [6.747, 10.127, 11.346], [3.915, 4.283, 14.7], [6.718, 4.893, 7.388], [4.509, 2.993, 8.101], [5.88, 2.944, 8.976], [7.6, 8.615, 7.485], [5.605, 10.346, 17.118], [7.939, 6.267, 12.095], [6.712, 9.557, 9.812], [5.556, 5.339, 5.05], [1.045, 4.351, 5.711], [3.899, 9.796, 9.651], [8.348, 3.036, 8.051], [1.243, 9.675, 5.324], [7.552, 4.782, 9.909], [3.846, 6.792, 11.249], [0.204, 8.68, 6.101], [3.517, 8.301, 11.734], [5.17, 3.602, 13.77], [2.5, 0.11, 11.835], [3.523, 6.59, 9.667], [4.457, 6.346, 7.17], [7.783, 0.888, 11.548], [6.681, 7.273, 12.458], [7.862, 9.688, 6.27], [9.864, 2.401, 6.014], [2.962, 5.71, 12.138], [4.021, 10.445, 8.21], [7.293, 3.114, 5.602], [2.915, 6.08, 5.077], [0.796, 2.288, 9.466], [3.371, 5.82, 8.233], [4.822, 3.277, 6.521], [7.117, 3.914, 8.631], [0.86, 0.716, 9.05], [1.555, 5.878, 5.967], [9.274, 1.592, 11.624], [3.652, 4.265, 8.65], [3.831, 10.454, 5.09], [1.917, 5.953, 7.548], [3.85, 1.557, 8.3], [6.113, 4.17, 6.049], [1.037, 9.843, 11.944], [8.292, 7.298, 9.685], [9.331, 2.784, 12.777], [5.211, 10.494, 11.744], [1.891, 1.73, 5.943], [5.171, 9.845, 7.229], [1.981, 2.829, 10.399], [8.015, 0.734, 6.759], [0.844, 2.901, 6.447], [8.477, 5.941, 10.562], [9.223, 9.119, 5.592], [2.683, 10.059, 7.375], [0.941, 3.118, 8.061], [0.246, 9.719, 9.135], [7.929, 8.769, 9.07], [2.395, 0.167, 5.888], [7.328, 4.001, 18.499], [6.552, 4.436, 13.909], [8.362, 2.306, 6.58], [0.878, 9.04, 10.492], [4.749, 7.971, 5.171], [0.517, 7.113, 5.709], [4.431, 6.442, 5.556], [9.147, 9.793, 9.382], [0.293, 8.938, 7.708], [9.86, 2.399, 10.308], [5.069, 9.499, 5.629], [10.167, 0.331, 19.225], [6.22, 2.073, 18.782], [8.83, 0.314, 17.668], [3.504, 9.069, 21.13], [4.621, 7.32, 21.419], [5.986, 0.317, 22.891], [1.558, 4.051, 15.672], [3.502, 5.574, 21.131], [4.619, 0.319, 21.416], [4.433, 5.354, 17.376], [5.6, 7.906, 16.914], [7.285, 9.063, 22.52], [3.504, 2.071, 21.129], [10.129, 7.469, 19.203], [8.754, 5.566, 21.131], [6.03, 2.063, 20.933], [8.429, 0.313, 22.942], [2.08, 4.016, 18.449], [7.14, 8.441, 15.536], [2.036, 9.067, 22.524], [0.816, 5.548, 18.878], [3.18, 3.821, 22.943], [9.831, 5.502, 17.541], [8.748, 3.798, 15.65], [8.429, 3.812, 22.941], [4.618, 3.822, 21.417], [8.434, 7.315, 22.948], [7.281, 2.062, 22.517], [6.388, 0.938, 15.594], [8.35, 10.465, 15.579], [2.869, 9.183, 17.302], [2.033, 2.069, 22.519], [3.716, 7.308, 17.201], [0.737, 3.82, 22.893], [8.755, 9.063, 21.13], [1.132, 9.071, 18.685], [10.083, 2.197, 17.248], [9.873, 7.315, 21.422], [9.869, 3.814, 21.418], [0.784, 9.058, 20.94], [7.284, 5.564, 22.52], [0.854, 9.049, 13.333], [6.304, 8.928, 18.736], [3.185, 7.322, 22.95], [0.985, 2.09, 18.762], [7.281, 7.026, 19.066], [4.849, 2.254, 17.152], [4.822, 0.439, 19.352], [6.032, 9.061, 20.936], [5.992, 7.315, 22.893], [3.665, 0.46, 17.723], [4.955, 3.729, 19.372], [5.987, 3.818, 22.891], [2.033, 5.57, 22.523], [8.054, 8.822, 17.518], [0.78, 2.063, 20.935], [2.047, 7.11, 18.473], [10.211, 9.596, 14.944], [6.031, 5.565, 20.935], [0.117, 9.517, 16.955], [0.782, 5.563, 20.937], [10.144, 3.721, 19.328], [4.548, 3.423, 12.271], [3.179, 0.321, 22.941], [8.753, 2.062, 21.127], [2.138, 0.323, 19.119], [0.742, 7.314, 22.898], [0.738, 0.319, 22.892], [7.695, 6.353, 16.341], [5.921, 5.486, 18.83], [7.393, 0.247, 19.113], [9.869, 0.314, 21.418], [6.081, 9.795, 14.587], [9.001, 8.005, 14.762], [7.508, 1.824, 17.168], [10.171, 5.188, 13.905], [10.332, 0.438, 11.957], [2.718, 6.751, 15.508], [10.452, 2.952, 14.904], [8.927, 3.762, 17.58], [9.97, 5.372, 10.798], [7.175, 8.791, 12.169], [0.194, 1.069, 14.703], [6.552, 7.076, 14.05], [8.118, 5.532, 14.593], [5.448, 6.703, 11.566], [3.363, 3.67, 16.829], [2.865, 3.649, 11.719], [8.716, 7.009, 17.905], [2.167, 5.395, 14.25], [2.332, 1.868, 17.138], [5.434, 2.148, 14.408], [10.303, 4.33, 12.227], [4.762, 7.379, 19.245]]}, "structure_after_r2SCAN": {"cell_angstrom": [10.5, 10.5, 28.0], "elements": "Si O O Si O O Si O O O O O O O O O O O Si Si O Si O O O O Si Si O O Si O O Si Si O Si O Si Si O O O O Si Si O O O O O O O Si Si O O O Si Si Si O O Si O O O Si O O O Si O Hf Hf O Hf O O O Hf O O Hf O O O O O O Hf Hf Hf O O O O Hf O Hf Hf O O Hf Hf O O Hf O Hf Hf O Hf O Hf O Hf O O O O O Hf O O Hf O O O Hf O O O O O O O O O O O Hf O Hf O O O O O O Zr Ga O O O O Zr O Zr Ga Ga Zr O O Ga O", "tags": "1101100101110010011011110110010001000101000001111001001000110110100010101112221221122122211212112222111212211222211211112211221211212112212211121111111111111111111111", "positions_angstrom": [[3.77, 9.834, 11.252], [1.406, 3.612, 12.758], [6.627, 9.704, 5.194], [6.696, 10.146, 11.29], [3.819, 4.226, 14.491], [6.718, 4.893, 7.388], [4.509, 2.993, 8.101], [5.883, 2.94, 8.966], [7.6, 8.615, 7.485], [5.53, 10.283, 16.868], [7.908, 6.289, 12.048], [6.672, 9.591, 9.751], [5.556, 5.339, 5.05], [1.045, 4.351, 5.711], [3.857, 9.781, 9.64], [8.348, 3.036, 8.051], [1.243, 9.675, 5.324], [7.536, 4.779, 9.909], [3.801, 6.798, 11.202], [0.204, 8.68, 6.101], [3.53, 8.3, 11.738], [5.127, 3.671, 13.572], [2.447, 0.068, 11.841], [3.464, 6.635, 9.626], [4.457, 6.346, 7.17], [7.757, 0.886, 11.494], [6.604, 7.264, 12.336], [7.862, 9.688, 6.27], [9.864, 2.401, 6.014], [2.878, 5.725, 12.048], [4.021, 10.445, 8.21], [7.293, 3.114, 5.602], [2.915, 6.08, 5.077], [0.819, 2.259, 9.44], [3.371, 5.82, 8.233], [4.822, 3.277, 6.521], [7.117, 3.914, 8.631], [0.821, 0.699, 9.011], [1.555, 5.878, 5.967], [9.256, 1.556, 11.577], [3.652, 4.265, 8.65], [3.831, 10.454, 5.09], [1.917, 5.953, 7.548], [3.85, 1.557, 8.3], [6.113, 4.17, 6.049], [0.998, 9.782, 11.884], [8.254, 7.306, 9.659], [9.306, 2.733, 12.743], [5.17, 10.536, 11.682], [1.891, 1.73, 5.943], [5.171, 9.845, 7.229], [2.068, 2.714, 10.314], [8.015, 0.734, 6.759], [0.844, 2.901, 6.447], [8.463, 5.953, 10.526], [9.223, 9.119, 5.592], [2.683, 10.059, 7.375], [0.941, 3.118, 8.061], [0.223, 9.705, 9.12], [7.903, 8.78, 9.064], [2.395, 0.167, 5.888], [7.203, 3.935, 18.232], [6.499, 4.507, 13.757], [8.362, 2.306, 6.58], [0.883, 8.995, 10.433], [4.749, 7.971, 5.171], [0.517, 7.113, 5.709], [4.431, 6.442, 5.556], [9.129, 9.787, 9.385], [0.293, 8.938, 7.708], [9.903, 2.421, 10.319], [5.069, 9.499, 5.629], [10.036, 0.281, 18.924], [6.086, 2.016, 18.483], [8.684, 0.238, 17.411], [3.342, 9.009, 20.818], [4.459, 7.261, 21.107], [5.824, 0.258, 22.58], [1.467, 3.948, 15.458], [3.34, 5.515, 20.819], [4.457, 0.26, 21.105], [4.312, 5.313, 17.095], [5.414, 7.868, 16.661], [7.123, 9.004, 22.208], [3.342, 2.012, 20.817], [9.976, 7.416, 18.92], [8.592, 5.507, 20.819], [5.868, 2.004, 20.621], [8.267, 0.254, 22.63], [1.94, 3.957, 18.175], [6.896, 8.444, 15.328], [1.874, 9.008, 22.212], [0.685, 5.486, 18.579], [3.018, 3.762, 22.631], [9.707, 5.48, 17.238], [8.693, 3.779, 15.403], [8.267, 3.752, 22.629], [4.457, 3.763, 21.105], [8.272, 7.256, 22.636], [7.119, 2.003, 22.206], [6.251, 0.948, 15.336], [8.196, 10.376, 15.299], [2.716, 9.117, 17.024], [1.872, 2.01, 22.207], [3.548, 7.238, 16.976], [0.576, 3.76, 22.581], [8.594, 9.004, 20.818], [1.001, 9.01, 18.429], [9.997, 2.139, 16.94], [9.711, 7.256, 21.11], [9.707, 3.755, 21.106], [0.623, 8.999, 20.628], [7.122, 5.505, 22.208], [0.754, 8.902, 13.204], [6.15, 8.886, 18.483], [3.023, 7.262, 22.638], [0.887, 2.041, 18.468], [7.133, 6.998, 18.834], [4.767, 2.15, 16.785], [4.671, 0.38, 19.046], [5.87, 9.002, 20.624], [5.83, 7.256, 22.581], [3.534, 0.377, 17.412], [4.803, 3.659, 19.029], [5.826, 3.759, 22.579], [1.871, 5.511, 22.211], [7.895, 8.776, 17.273], [0.618, 2.004, 20.623], [1.912, 7.062, 18.264], [10.033, 9.453, 14.743], [5.87, 5.506, 20.623], [-0.045, 9.394, 16.713], [0.62, 5.504, 20.625], [9.983, 3.661, 19.006], [4.577, 3.555, 12.04], [3.018, 0.262, 22.63], [8.591, 2.003, 20.815], [2.011, 0.273, 18.82], [0.58, 7.255, 22.586], [0.576, 0.26, 22.58], [7.459, 6.26, 16.211], [5.82, 5.438, 18.512], [7.263, 0.212, 18.859], [9.708, 0.254, 21.106], [5.886, 9.813, 14.34], [8.805, 7.835, 14.612], [7.427, 1.784, 16.9], [10.219, 5.245, 13.731], [10.282, 0.366, 11.878], [2.481, 6.676, 15.346], [10.388, 2.782, 14.787], [8.809, 3.723, 17.315], [9.952, 5.379, 10.729], [7.124, 8.783, 12.074], [0.122, 0.9, 14.56], [6.357, 7.074, 13.903], [8.073, 5.577, 14.461], [5.417, 6.675, 11.408], [3.286, 3.618, 16.548], [2.861, 3.654, 11.604], [8.564, 6.968, 17.655], [1.914, 5.378, 14.046], [2.238, 1.817, 16.863], [5.44, 2.177, 14.086], [10.269, 4.262, 12.103], [4.606, 7.323, 18.958]]}, "run_times": ["melt and quench of 2 cells with the learned potential PET-MAD, 64 runs (166 atoms): 2,154 to 4,766 s each on 4 vCPUs (AMD EPYC, Intel Xeon).", "r²SCAN relaxation, 128 runs (166 atoms): 99 to 749 s each on 16 vCPUs (AMD EPYC, Intel Xeon).", "HSE06 single point, 4 runs (166 atoms): 464 to 892 s each on 16 vCPUs (AMD EPYC, Intel Xeon)."]}